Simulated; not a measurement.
{"formula": "AgPtSbO6", "space_group": "P-31c", "property": "magnetic ground state among collinear orders", "method": {"name": "r²SCAN", "program": "dft", "known_error": "On oxides and halides that come out as metals without a U in our tests, it told rightly whether a magnet has a net moment or is an antiferromagnet in 25 of 44, and gave moments to 32 of 38 that have no magnetic order. Its competing phases and elements may have used any of our builds. Put on one zero, their energies agreed within 0.13 meV per atom in nine of ten, but about one magnetic run in fifty ended in another state."}, "notes": ["The moments are spins alone, and a site's is that within a sphere whose radius is about 0.4 of its atom's shortest bond.", "The values with spin–orbit coupling rest on a further run, with no atom moved and the spins started along c. All the others leave it out.", "Without a U, r²SCAN can turn an insulating oxide or halide with moments into a metal.", "r²SCAN can give a metal moments that are too large, or that the real one lacks, and can choose the wrong order."], "caution": "Some of these results are doubtful; see the notes after them.", "structure": {"cell": {"a": 5.234, "c": 9.184}, "sites": [["Ag", "2b", 0, 0, 0], ["Pt", "2c", "1/3", "2/3", 0.25], ["Sb", "2d", "2/3", "1/3", 0.25], ["O", "12i", 0.003, 0.365, 0.1325]], "relaxed_in": "r²SCAN", "starting_structure": "a calculated one from the Alexandria database"}, "values": {"magnetic_order": "antiferromagnetic", "kind_of_order_is_decided_in_this_method": true, "net_moment_μB_per_formula_unit": 0.0, "site_moments_μB": {"Ag": [0.45, -0.45], "O": [0.08, -0.08]}, "with_spin_orbit": {"sizes_of_spin_moments_μB": {"Ag": 0.43}}, "without_it_on_the_same_k_points": {"sizes_of_spin_moments_μB": {"Ag": 0.45}}, "list_of_orders": [{"order": "the ground state's order (spins opposed in all of the Ag–Ag pairs at 4.62 Å and none at 5.24 Å)", "energy_meV_per_magnetic_atom": -24}, {"order": "spins opposed in half of the Ag–Ag pairs at 4.62 Å and 2/3 at 5.24 Å", "energy_meV_per_magnetic_atom": -13.5}, {"order": "spins opposed in all of the Ag–Ag pairs at 4.62 Å and 2/3 at 5.24 Å", "energy_meV_per_magnetic_atom": -6.4}, {"order": "spins opposed in none of the Ag–Ag pairs at 4.62 Å and 2/3 at 5.24 Å (0.3 μB on Ag)", "energy_meV_per_magnetic_atom": -4.7}, {"order": "no moments", "energy_meV_per_magnetic_atom": 0}]}, "ground_state": {"method": "r²SCAN", "program": "dft", "energy_above_hull_meV_per_atom": 93}, "notes_on_the_results": {"notes": ["By their coarse meshes of k-points, the list's energies can be several meV off.", "Spins are opposed in all of the Ag–Ag pairs at 4.59 Å and in none at 5.23 Å. The spins form alternating (001) layers, 4.6 Å apart.", "This is the lowest state found from ten collinear starts. The list's distances and energies, per Ag, are from rougher runs with fewer k-points, on the structure relaxed from parallel spins. With the two compared states relaxed and with the full k-points, this state lies 30 meV per Ag below the state without moments. The list leaves out further states, from −3.8 up."]}}